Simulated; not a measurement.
{"material": "amorphous Ti₅₄Nb₂₆Bi₂₀ oxide", "nominal_atomic_percent": {"Bi": 6.6, "Nb": 8.58, "O": 67.0, "Ti": 17.82}, "how_its_cells_were_made": "The learned potential PET-MAD-S 1.6 cooled 6 melts of about 101 atoms (starting temperature 3400 to 3700 K) at 76 to 81 K/ps, with its pressure corrected to DFT's, to 45% of their starting temperature, and then to 300 K in a few ps. VASP, in r²SCAN+rVV10 without spin, then relaxed each glass's atoms and volume at 0 K. Springs kept the hot anions from pairing. So fast a quench leaves more disorder than a real glass has, and the composition may really crystallise or unmix.", "cell": "Number 5 of 6. One cell's values scatter about the glass's.", "atoms_in_the_cell": {"Bi": 6, "Nb": 8, "O": 65, "Ti": 18}, "structure": {"method": "A learned potential's quench, last relaxed in r²SCAN+rVV10 by our DFT code.", "cubic_cell_side_angstrom": 10.923, "positions_angstrom": {"Bi": [[7.76, 3.51, 10.06], [1.95, 10.33, 7.72], [5.15, 10.8, 4.89], [5.46, 3.67, 1.88], [5.77, 9.46, 9.43], [3.58, 9.18, 2.19]], "Nb": [[10.08, 10.6, 2.54], [9.13, 9.91, 7.93], [3.53, 1.41, 10.85], [8.48, 7.05, 9.62], [4.91, 6.97, 7.06], [2.76, 6.26, 0.64], [0.98, 7.61, 5.82], [1.69, 3.07, 2.12]], "O": [[10.32, 3.96, 4.35], [2.36, 3.84, 8.2], [8.4, 9.79, 3.48], [7.72, 7.44, 0.41], [6.52, 3.76, 5.71], [9.07, 3.4, 7.25], [0.66, 5.6, 6.63], [9.79, 9.08, 1.41], [9.07, 1.41, 3.35], [0.91, 1.15, 8.48], [0.99, 10.21, 2.52], [6.64, 6.26, 6.92], [9.38, 0.71, 6.76], [6.39, 6.75, 2.2], [6.27, 0.47, 8.32], [2.1, 7.46, 7.37], [10.86, 9.38, 7.68], [6.49, 3.4, 8.34], [1.37, 1.84, 3.44], [4.05, 10.78, 0.69], [3.54, 2.66, 1.54], [10.03, 0.82, 0.98], [4.39, 7.81, 0.37], [5.61, 9.46, 3.11], [6.27, 7.18, 9.43], [1.46, 7.6, 1.19], [6.81, 4.95, 0.36], [8.79, 5.51, 5.98], [1.67, 4.66, 0.49], [4.8, 4.57, 3.71], [2.16, 0.9, 6.07], [2.18, 4.53, 3.04], [9.5, 0.53, 9.16], [6.96, 7.81, 4.88], [1.67, 6.75, 4.41], [3.03, 3.95, 5.49], [4.92, 8.81, 7.58], [8.23, 9.53, 6.26], [2.51, 6.64, 9.82], [0.45, 2.84, 6.61], [8.82, 7.66, 7.79], [7.08, 0.84, 5.09], [4.43, 5.23, 0.7], [8.74, 7.05, 2.97], [4.22, 6.81, 5.35], [7.92, 9.25, 9.35], [1.64, 9.37, 5.52], [3.24, 10.68, 3.76], [10.2, 7.76, 10.01], [0.91, 10.14, 10.39], [10.3, 2.86, 9.74], [8.23, 5.27, 8.9], [3.58, 0.95, 9.0], [8.09, 4.19, 2.53], [5.18, 2.33, 10.39], [0.4, 5.37, 9.2], [4.39, 2.27, 6.8], [3.99, 5.73, 7.97], [10.57, 10.81, 4.5], [10.71, 3.4, 1.62], [1.63, 1.82, 0.24], [10.06, 7.74, 5.39], [9.43, 5.46, 0.28], [3.53, 6.8, 2.58], [4.9, 1.87, 4.04]], "Ti": [[3.3, 5.81, 4.0], [5.26, 1.89, 8.44], [0.08, 0.9, 10.38], [7.45, 4.52, 7.0], [2.42, 2.81, 6.75], [4.84, 3.25, 5.13], [5.81, 6.67, 0.3], [1.54, 0.12, 4.42], [10.21, 1.97, 7.85], [0.23, 8.65, 0.33], [7.21, 8.24, 3.21], [1.98, 5.72, 8.21], [8.4, 7.37, 6.02], [10.88, 4.44, 10.6], [9.48, 3.13, 2.99], [10.35, 4.38, 6.1], [8.62, 0.08, 5.04], [8.17, 5.94, 1.75]]}}, "density": {"method": "The volume that VASP's r²SCAN+rVV10 gave after the learned potential's quench.", "known_error": "It was 4% from the measured density (root mean square) in 45 oxide glasses and dense films.", "g_per_cm3": 4.97}, "thermal_conductivity": {"method": "Calculated by the harmonic theory of Allen and Feldman, in r²SCAN+rVV10 without spin, by our plane-wave PAW DFT code. That relaxed the cell's atoms again at its volume, to 0.003 eV/Å, and found its force constants by perturbation theory, at 500 eV and Γ. They were interpolated to 4×4×4 wavevectors, with the long-ranged forces of the Born charges. A mode's diffusivity sums its couplings to the others by the heat flux, and we gave that sum's delta function a Gaussian's standard deviation of 1.2 meV, which is four spacings of the lower half of the modes. The modes have Bose–Einstein statistics, and the structure is frozen at every temperature. Anharmonicity, the long free paths of sound waves, any electrons' heat and a film's interfaces are left out.", "known_error": "It usually reads low, and it failed its check on films. For about 55 bulk oxide glasses at room temperature, it gave a median 0.8 of the measured value, and 0.65 to 1.1 for eight in ten. About a quarter of those were measured as diffusivities, which we multiplied by our own heat capacities. For 19 oxide and nitride films the median was 0.8 too, but that range was 0.5 to 1.6, and it predicted the changes between one laboratory's films no better than assuming none. In–Zn and In–Ga–Zn oxides read 0.45 to 0.75, and no oxide of Hf or Zr could be checked. Other temperatures are nearly unchecked, and the cold values can be much lower still, as Si₃N₄'s was at 100 K.", "at_300_k_w_per_m_k": 0.844, "along_x_y_and_z_at_300_k_w_per_m_k": [0.787, 0.858, 0.888], "by_temperature_w_per_m_k": {"100 K": 0.393, "150 K": 0.562, "200 K": 0.687, "250 K": 0.778, "300 K": 0.844, "400 K": 0.93, "500 K": 0.979, "600 K": 1.01}}, "dielectric_response": {"method": "Perturbation theory in r²SCAN+rVV10 by our DFT code, on a shifted 2×2×2 mesh, with the ions' part from the harmonic modes at Γ. One soft mode can dominate that part in a cell.", "known_error": "These weren't themselves checked against measurements. In 356 oxide cells both constants were a median 2% above those of a method in VASP, whose static constant erred by about 25% against measured oxides. That one was 1.6 to 1.8 times too high for five of nine films with much La or Zr, and only 0.4 to 0.6 of the four highest measured constants, those of Nb₂O₅, SrTa₂O₆, LaLuO₃ and a bismuth borate.", "electronic_dielectric_constant": 5.05, "static_dielectric_constant": 25.8, "mean_born_charges_e": {"Bi": 4.49, "Nb": 5.95, "O": -2.6, "Ti": 5.26}}, "run_times": ["r²SCAN+rVV10 relaxation, perturbation theory with a field and Allen–Feldman sums in our DFT code (97 atoms): 571 s on 16 vCPUs (AMD EPYC)."]}